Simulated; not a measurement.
{"formula": "C4H14I6N2Pb", "space_group": "P2_1/c", "property": "refractive index and optical absorption", "method": {"name": "r²SCAN with spin–orbit coupling, by independent particles, with the shift that would give HSE06's gap without the coupling, and without excitons, local fields or phonons", "program": "dft", "known_error": "In our tests it missed 15 measured gaps of compounds of Tl, Pb or Bi by 0.4 eV on average, mostly too low, and eight refractive indices were 4% too high."}, "notes": ["Each transition is smeared by 0.1 eV, which limits how well an onset is placed.", "Local fields would lower the index and the absorption most for light polarised perpendicular to its layers. In our tests on four layered semiconductors, that index less the one within the layers was 0.2 to 0.6 too high, so a large birefringence may be half the real one, and a small one many times too small or of the wrong sign.", "In our tests on five halides of Tl or Pb, HSE06's gap with the coupling was 0.4 to 1.0 eV narrower than the measured one.", "The remaining notes are on the crystal's structure and ground state.", "Without spin–orbit coupling, the gap in r²SCAN+rVV10 of a halide of Tl or Pb is typically about 10% too narrow.", "With spin–orbit coupling a gap in r²SCAN+rVV10 is usually too narrow, so it needn't be nearer the real one than the gap without."], "caution": "Some of these results are doubtful; see the notes after them.", "structure": {"cell": {"a": 12.493, "b": 8.805, "c": 8.626, "beta": 97.93}, "sites": [["N", "4e", 0.2086, 0.0255, 0.6162], ["H", "4e", 0.1462, 0.5437, 0.0691], ["H", "4e", 0.1948, 0.1342, 0.5719], ["H", "4e", 0.2093, 0.0336, 0.7362], ["H", "4e", 0.2844, 0.7315, 0.6287], ["H", "4e", 0.3069, 0.5437, 0.951], ["H", "4e", 0.3554, 0.6643, 0.2895], ["H", "4e", 0.3744, 0.0569, 0.6139], ["Pb", "2a", 0, 0, 0], ["C", "4e", 0.3149, 0.5313, 0.078], ["C", "4e", 0.3431, 0.6788, 0.1628], ["I", "4e", 0.0557, 0.6981, 0.8155], ["I", "4e", 0.2484, 0.0932, 0.0279], ["I", "4e", 0.4941, 0.7375, 0.6033]], "relaxed_in": "r²SCAN+rVV10", "starting_structure": "a measured one from the Crystallography Open Database"}, "values": {"refractive_index_at_long_wavelengths": 2.09, "electronic_permittivity": 4.37, "refractive_index_at_589_nm": 2.28, "refractive_index_at_589_nm_by_polarisation": {"at 28° from c": 2.21, "along b": 2.26, "at 20° from a": 2.36}, "birefringence_at_long_wavelengths": 0.115, "birefringence_at_589_nm": 0.145, "abbe_number": null, "onset_of_direct_absorption_at_1_per_μm_eV": 2.0, "onset_above_band_gap_eV": 0.0, "onset_of_direct_absorption_at_10_per_μm_eV": 2.76, "direct_absorption_at_589_nm_per_μm": 1.5, "efficiency_of_an_ideal_solar_cell_0.5_μm_thick_by_direct_absorption_percent": 20.3}, "ground_state": {"method": "r²SCAN+rVV10", "program": "dft", "energy_above_hull_meV_per_atom": 78, "magnetic_order": "none"}, "notes_on_the_results": {"notes": ["Every transition is moved up by 0.29 eV, which without the coupling would make the least direct gap 2.82 eV, as in HSE06. The coupling narrows r²SCAN's least direct gap by 0.81 eV, to 1.71 eV, which the shift makes 2.00 eV. It narrows r²SCAN's band gap by 0.81 eV, and the same change turns the 2.82 eV in HSE06 into 2.00 eV.", "The absorption at 589 nm is rough: near that height above the edge, a sum on this k-mesh without the coupling is up to 50% off the converged absorption. The absorption that is given below without the coupling is the converged one.", "Some polarisation reaches 1 per μm at 2.00 eV, and at 2.27 eV all of them do, a spread of 0.26 eV. The first polarisation lies along b and the last nearly perpendicular to the bc plane, 90° apart. In between, the strongest absorption falls back to 0.97 per μm, at 2.18 eV.", "Up to 9 eV, the mean ε₂, smoothed by 0.1 eV, has peaks of 2.0 at 2.9 eV, 3.5 at 4.1 eV and 6.2 at 8.0 eV.", "Light of 589 nm lies above the direct gap, so the index there is the real part of a complex one, which we haven't tested and which can change fast with the wavelength. The mean index rises by 0.0091 from 656 to 486 nm, for an Abbe number of 141.0, which doesn't count, since the crystal absorbs at or near those wavelengths.", "Sunlight (AM1.5G) offers 14.5 mA/cm² above the band gap of 2.00 eV, of which a film 500 nm thick on a mirror, with no reflection at its front, absorbs 13.0. With only the radiative loss of a perfect absorber with that gap, a film's efficiency would be 20.3%.", "Without the coupling, by the same functional and shift, absorption would reach 1 per μm at 2.82 eV, which is at its band gap of 2.82 eV; the spread between polarisations would be 0.52 eV; the index at 589 nm would be 2.17; the Abbe number would be 9.1; a film's efficiency would be 6.5%.", "The remaining notes are on the crystal's structure and ground state.", "The ground state's band edges weren't searched for again with spin–orbit coupling, so its gap with that may be too wide."]}, "run_times": {"this_property": ["r²SCAN single point, 2 runs (54 atoms): 8 s (12 k-points) and 24 s (48 k-points) on 16 vCPUs (AMD EPYC).", "r²SCAN single point with band energies, 2 runs (54 atoms, 12 k-points): 14 s (bands at 11 k-points) and 36 s (bands at 49 k-points) on 16 vCPUs (AMD EPYC).", "HSE06 single point with band energies (54 atoms, 8 k-points, bands at 4 k-points): 37 s on 32 vCPUs (AMD EPYC).", "r²SCAN+SOC single point with band energies (54 atoms, 12 k-points, with a search for the band edges over many further k-points): 39 s on 16 vCPUs (AMD EPYC).", "r²SCAN+SOC single point with independent-particle optics (54 atoms, 18 k-points, 144-point k-mesh for the optics, 686 bands): 12 min on 16 vCPUs (AMD EPYC).", "r²SCAN single point with independent-particle optics, 2 runs (54 atoms, 343 bands): 62 s (24 k-points, 12-point k-mesh for the optics, k·p interpolation between the k-points) and 91 s (18 k-points, 144-point k-mesh for the optics) on 16 vCPUs (AMD EPYC).", "Together these used 4.6 vCPU-hours."]}}